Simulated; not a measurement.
{"material": "bilayer SnI₄O₁₂", "family": "bilayers of layered halides, oxides and other crystals", "design": {"layer": "SnI4O12"}, "joint": "bilayer SnI₄O₁₂", "method": "Two layers in vacuum, at 0 K, with their atoms and lattice relaxed in r²SCAN+rVV10 (PAW, 500 eV, and 700 eV for the lattice). They are also pressed up to 1.2 Å closer and relaxed again, and the lower minimum is kept. Stiffnesses are those between the layers' centres of mass, with each plane of atoms free to move as a whole, and that for shear is the mean of two directions. The parted layers keep the joint's lattice. Where a crystal has two unlike gaps that alternate, only one is calculated. Band gaps are found on a k-mesh, where any spin–orbit shift is r²SCAN's, and any shift to HSE06 is interpolated from a mesh that may be coarser. Energies and forces have no spin–orbit coupling or dipole correction. No other stacking, magnetic order or charge-density wave is sought.", "check_against_measurements": {"summary": "The gap was compared with those of 43 bulk crystals (Crystallography Open Database), 36 of them with halogens outermost. On the 40 that gave a value it was 0.02 Å too wide on average, and 0.11 Å off in a change between two of them, against 1.0 Å for predicting none. Only three had gaps under 2 Å, which came out about 0.16 Å too narrow, and without them the error is 0.09 Å against 0.46. All but one had at most 8 atoms in a layer's cell, as only half of the list does. The comparison leaves out hydroxides, which are unchecked, and five layers with pnictogens outermost that had been compared earlier, one of which was 1.1 Å wider than its bulk crystal. The stiffnesses were compared with 13 crystals' each, nearly all from a bulk crystal's elastic constants or vibrations, which needn't be a bilayer's. A change in the shear stiffness was off by a factor of 2.3, against 2.7 for predicting none, and one in the normal stiffness by a factor of 2.6, which is no better than predicting none. Without that same pnictogen the factors are 1.5 and 1.9. The work of separation is unchecked.", "properties": {"gap between the layers": {"bar": "met", "least_change_taken_as_resolved": "0.35 Å"}}, "failed": {"normal stiffness": "an error in a change of 0.96 in the logarithm, against a bar of 0.25 and 0.88 for predicting no change"}}, "start": "The layers began as they lie in a measured crystal, of space group 2 (the Crystallography Open Database's entry 4003497; Luo et al., Chemistry of Materials, 2020). Their gap began at 0.87 Å. Once relaxed, they were pressed 0.6 Å closer and relaxed again, which led to the same energy, within 0.002 J/m².", "spins": "The calculation has no spin polarisation.", "k_mesh": [14, 9], "values": {"normal_stiffness_GPa_per_nm": 132.9, "breathing_mode_per_cm": 40.2, "breathing_mode_share_of_rigid_motion": 0.79, "shear_stiffness_GPa_per_nm": 49.6, "shear_modes_per_cm": [20.7, 26.5], "gap_between_outermost_nuclei_angstrom": 1.039, "nearest_atoms": "I–O", "nearest_distance_angstrom": 2.63, "work_of_separation_J_per_m2": 0.683, "rigid_pull_angstrom_and_J_per_m2": [[-0.359, 0.2483], [-0.179, 0.0492], [0.001, 0.0], [0.181, 0.0323], [0.361, 0.1044], [0.541, 0.1917], [0.721, 0.2801], [0.901, 0.3624], [1.081, 0.4354]], "one_layer_as_it_lies_in_the_joint": {"method": "HSE06 plus r²SCAN's spin–orbit shift", "band_gap_eV": 4.14}, "bilayer": {"method": "HSE06 plus r²SCAN's spin–orbit shift", "band_gap_eV": 4.29}}, "structure_before_relaxing": {"lattice_angstrom": [[5.058, 0.0, 0.0], [-4.9517, 6.2801, 0.0], [0.0, 0.0, 30.24]], "symbols": ["Sn", "O", "I", "O", "O", "O", "I", "O", "O", "I", "O", "O", "I", "O", "O", "O", "O", "Sn", "O", "I", "O", "O", "O", "I", "O", "O", "I", "O", "O", "I", "O", "O", "O", "O"], "positions_angstrom": [[0.0, 0.0, 10.932], [3.613, 1.319, 10.295], [0.071, 1.738, 13.831], [0.746, 1.472, 12.129], [-3.507, 4.961, 11.568], [-0.64, 4.808, 9.734], [0.036, 4.543, 8.032], [-1.09, 5.901, 12.548], [1.197, 0.379, 9.315], [2.576, 1.517, 8.806], [0.85, 3.342, 14.048], [1.256, 0.697, 14.684], [-2.469, 4.763, 13.057], [-1.15, 5.583, 7.179], [-0.744, 2.939, 7.815], [1.8, 3.051, 9.239], [-1.694, 3.229, 12.624], [-0.091, 5.944, 19.308], [3.415, 0.983, 18.672], [-0.127, 1.401, 22.208], [0.548, 1.136, 20.506], [1.354, 4.625, 19.945], [-0.837, 4.472, 18.111], [-0.162, 4.206, 16.409], [-1.288, 5.565, 20.925], [0.999, 0.043, 17.692], [2.378, 1.181, 17.183], [0.653, 3.005, 22.425], [1.059, 0.361, 23.061], [-2.667, 4.427, 21.434], [-1.347, 5.247, 15.556], [-0.941, 2.602, 16.192], [1.602, 2.715, 17.616], [-1.891, 2.893, 21.001]], "layer": [0, 0, 0, 0, 0, 0, 0, 0, 0, 0, 0, 0, 0, 0, 0, 0, 0, 1, 1, 1, 1, 1, 1, 1, 1, 1, 1, 1, 1, 1, 1, 1, 1, 1]}, "structure": {"lattice_angstrom": [[5.0573, -0.0065, 0.0], [-4.9588, 6.1791, 0.0], [0.0, 0.0, 30.24]], "symbols": ["Sn", "O", "I", "O", "O", "O", "I", "O", "O", "I", "O", "O", "I", "O", "O", "O", "O", "Sn", "O", "I", "O", "O", "O", "I", "O", "O", "I", "O", "O", "I", "O", "O", "O", "O"], "positions_angstrom": [[-0.05, -0.095, 10.961], [3.435, 1.064, 10.267], [0.009, 1.689, 13.805], [0.629, 1.495, 12.061], [-3.451, 4.897, 11.607], [-0.634, 4.419, 9.963], [-0.19, 4.251, 8.174], [-1.044, 5.72, 12.654], [1.001, 0.259, 9.254], [2.456, 1.372, 8.758], [0.754, 3.345, 14.089], [1.288, 0.691, 14.6], [-2.504, 4.637, 13.151], [-1.491, 5.287, 7.511], [-0.844, 2.58, 7.853], [1.73, 2.91, 9.262], [-1.781, 3.08, 12.703], [-0.048, 5.937, 19.278], [3.352, 0.945, 18.632], [0.092, 1.591, 22.065], [0.535, 1.423, 20.276], [1.524, 4.772, 19.972], [-0.727, 4.347, 18.178], [-0.108, 4.154, 16.434], [-1.1, 5.584, 20.985], [0.945, 0.122, 17.585], [2.406, 1.205, 17.088], [0.745, 3.262, 22.386], [1.393, 0.556, 22.728], [-2.555, 4.471, 21.481], [-1.387, 5.152, 15.639], [-0.853, 2.498, 16.15], [1.683, 2.762, 17.536], [-1.828, 2.933, 20.977]], "layer": [0, 0, 0, 0, 0, 0, 0, 0, 0, 0, 0, 0, 0, 0, 0, 0, 0, 1, 1, 1, 1, 1, 1, 1, 1, 1, 1, 1, 1, 1, 1, 1, 1, 1]}, "run_times": ["r²SCAN+rVV10 relaxation of the lattice in the DFT code, 3 runs (34 atoms): 1,024 to 4,233 s each on 16 vCPUs (AMD EPYC, Intel Xeon).", "r²SCAN+rVV10 relaxation, 3 runs (17 to 34 atoms): 142 to 748 s each on 16 vCPUs (AMD EPYC).", "r²SCAN+rVV10 single points, 40 runs (34 atoms): 296 to 1,223 s each on 16 vCPUs (AMD EPYC, Intel Xeon).", "r²SCAN+rVV10 band edges, 4 runs (17 to 34 atoms): 15 to 100 s each on 16 vCPUs (AMD EPYC, Intel Xeon).", "r²SCAN spin–orbit band edges, 2 runs (17 to 34 atoms): 158 to 441 s each on 60 vCPUs (AMD EPYC).", "HSE06 band edges, 2 runs (17 to 34 atoms): 223 to 1,380 s each on 16 vCPUs (AMD EPYC)."]}